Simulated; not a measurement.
{"formula": "La3FeSb", "space_group": "Pm-3m", "property": "magnetic ground state among collinear orders", "method": {"name": "r²SCAN+rVV10", "program": "dft", "known_error": "On metals of V to Ni other than oxides and halides in our tests, it told rightly whether a magnet has a net moment or is an antiferromagnet in 82 of 96, made strong magnets' net moments 14% too large on average, and gave moments to 13 of 22 that have no magnetic order. Its competing phases and elements may have used any of our builds. Put on one zero, their energies agreed within 0.13 meV per atom in nine of ten, but about one magnetic run in fifty ended in another state."}, "notes": ["The values leave out spin–orbit coupling.", "r²SCAN puts the magnetic metals Cr, Fe and Co too low in energy beside many of their compounds, so one that has been made can seem unstable, most of all where that element is among its competing phases."], "structure": {"cell": {"a": 5.192}, "sites": [["La", "3c", 0, 0.5, 0.5], ["Fe", "1b", 0.5, 0.5, 0.5], ["Sb", "1a", 0, 0, 0]], "relaxed_in": "r²SCAN+rVV10", "starting_structure": "a calculated one from the Alexandria database"}, "values": {"magnetic_order": "none", "kind_of_order_is_decided_in_this_method": true, "net_moment_μB_per_formula_unit": 0.0}, "ground_state": {"method": "r²SCAN+rVV10", "program": "dft", "energy_above_hull_meV_per_atom": 174}, "notes_on_the_results": {"notes": ["No lower state came from starting with parallel or opposed spins."]}}